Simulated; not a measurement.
{"formula": "Mg12Ag6Al", "space_group": "R-3", "property": "Bader charges", "method": {"name": "r²SCAN, with Bader's analysis of the density", "program": "our DFT code", "known_error": "In our tests on over 100 crystals, our DFT code's and VASP's mean charges of an element differed by 0.01 e in the median, and by about 0.3 e at most, in perchlorates, where our DFT code's match a calculation with all the electrons."}, "notes": ["Sites are numbered by element in the order of the structure's list, and are given only where an element's atoms differ by 0.05 e or more.", "A Bader charge is not an oxidation state: in a salt it's usually smaller, and in an alloy it also counts how the atoms share the space.", "Our own script averages the atoms' charges, and gives any maximum of the density on a bond between two like atoms of a non-metal or metalloid to those atoms.", "Electrons between the atoms, as in an electride, count as an atom's unless the density has a maximum there."], "structure": {"cell": {"a": 13.034, "c": 7.424}, "sites": [["Mg", "18f", 0.008, 0.1395, 0.663], ["Mg", "18f", 0.0655, 0.5602, 0.6736], ["Ag", "18f", 0.0303, 0.2784, 0.3296], ["Al", "3a", 0, 0, 0]], "relaxed_in": "r²SCAN", "starting_structure": "a calculated one from the Alexandria database"}, "values": {"mean_charges_e": {"Mg": 1.38, "Ag": -2.17, "Al": -3.53}, "charges_of_unlike_sites_e": {"Mg1": 1.33, "Mg2": 1.43}, "mean_basin_volumes_Å3": {"Mg": 7.9, "Ag": 36.3, "Al": 51.4}}, "ground_state": {"method": "r²SCAN", "program": "our DFT code", "energy_above_hull_meV_per_atom": 74, "magnetic_order": "none"}, "run_times": {"this_property": ["Our DFT code, r²SCAN single point with Bader charges (19 atoms, 256 k-points): 9 s on 16 vCPUs (AMD EPYC)."]}}